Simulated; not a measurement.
{"material": "amorphous Ga₀.₉Hf₀.₁O₁.₅₅ on GaN", "family": "amorphous insulators on GaN and silicon carbide", "design": {"channel": "GaN", "host": "Ga", "guest": "Hf", "share": 0.1, "nitrogen": 0}, "what": "one periodic stack of amorphous Ga₀.₉Hf₀.₁O₁.₅₅ and GaN(0001), with two interfaces", "formula": "Ga164Hf5H18N120O85", "method": "Quenched from the melt with the learned potential PET-MAD, and partly relaxed in r²SCAN with the channel's inner planes held. The barriers use this stack's line-up, HSE06 edges for the channel, and dielectric-dependent PBE0 edges for the vibrating glass. The channel is two mirrored halves, whose backs are capped with hydrogen and face each other across a gap.", "check_against_measurements": {"summary": "Barriers for holes were compared with 18 photoemission values from three groups, mostly of simple oxides on GaN. A change of insulator within one group's values was 0.63 eV off, against 1.03 eV for predicting no change, but among the metal oxides alone it was hardly better than predicting no change. Barriers for electrons failed the same check (1.6 eV off, no better than no change), and oxynitrides, the interface's own dipole and the other properties are unchecked.", "properties": {"barrier for holes": {"bar": "missed, with an error in a change of 0.63 eV, where 0.5 was allowed and predicting no change gives 1.03", "least_change_taken_as_resolved": "0.65 eV"}}, "failed": {"barrier for electrons": "an error in a change of 1.63 eV, against a bar of 0.50 and 1.60 for predicting no change"}}, "known_limit": "Against 12 measured cases on GaN and SiC, ten of this method's conduction edges were within about 0.8 eV, as often high as low. MgO's was about 3 eV too low, and that of an oxide of Al and Ti 1.5 eV too high. So a change in the barrier for electrons between insulators was no better than predicting none.", "caveats": ["By our own rule, a cell is partly crystallised if its cations' strongest Bragg peak is over half a perfect crystal's. Glassy ones have 0.15 to 0.4 of it, and some lie between.", "The hybrid's gaps of these glasses can miss those of real films by about 2 eV either way. Silica's is 9.9 eV against a measured 8.9 (Afanas'ev and Stesmans, 2000), and MgO's barriers on GaN are 2.3 eV for holes and 0.1 for electrons, against a measured 1.2 and 2.8 (Supardan and colleagues, 2019)."], "against_photoemission": "This very pair wasn't compared. In the check's Ga₂O₃ on GaN, the insulator's conduction edge over the channel's valence edge is 0.38 eV below one group's measured value, and the barrier for holes is within 0.1 eV of one group's measured value. This design may miss by another amount.", "quench_ps": 13.8, "partly_crystallised": false, "strongest_bragg_peak_of_the_cations": 0.26, "barriers_ev": {"electrons": 0.588, "holes": 1.13}, "r2scan_gap_at_one_k_point_ev": 2.334, "largest_force_left_ev_angstrom": 0.105, "structure_from_learned_potential": {"lattice_angstrom": [[9.567, 5.524, 0.0], [-9.567, 5.524, 0.0], [0.0, 0.0, 46.102]], "sites_fractional": [["Ga", 0.0002, 0.5022, 0.6076], ["Ga", 0.1655, 0.8399, 0.6083], ["Ga", 0.0016, 0.0033, 0.6081], ["Ga", 0.1645, 0.335, 0.6072], ["Ga", 0.3333, 0.6672, 0.608], ["Ga", 0.3305, 0.1694, 0.6095], ["Ga", 0.4992, 0.5028, 0.6067], ["Ga", 0.6615, 0.829, 0.6071], ["Ga", 0.4978, 0.0001, 0.6095], ["Ga", 0.6647, 0.3376, 0.6105], ["Ga", 0.8385, 0.6696, 0.6091], ["Ga", 0.8311, 0.1686, 0.6118], ["N", 0.1673, 0.6714, 0.5952], ["N", 0.3336, 0.0053, 0.5947], ["N", 0.1654, 0.1688, 0.5943], ["N", 0.3313, 0.5003, 0.5936], ["N", 0.4979, 0.833, 0.5942], ["N", 0.4988, 0.3342, 0.595], ["N", 0.6702, 0.6667, 0.5944], ["N", 0.8307, 0.0005, 0.5959], ["N", 0.666, 0.1701, 0.5967], ["N", 0.8324, 0.4998, 0.5948], ["N", 0.9993, 0.8375, 0.5941], ["N", 0.9958, 0.3325, 0.5948], ["Ga", 0.1669, 0.6675, 0.5525], ["Ga", 0.3337, 0.0011, 0.5526], ["Ga", 0.1669, 0.1667, 0.5522], ["Ga", 0.333, 0.5, 0.5517], ["Ga", 0.4996, 0.8335, 0.5521], ["Ga", 0.5001, 0.3328, 0.5526], ["Ga", 0.6679, 0.6668, 0.5521], ["Ga", 0.8332, 0.0008, 0.553], ["Ga", 0.667, 0.1675, 0.5536], ["Ga", 0.8326, 0.4995, 0.5526], ["Ga", 0.9997, 0.8338, 0.5521], ["Ga", 0.9986, 0.3324, 0.5525], ["N", 0.0, 0.5, 0.5384], ["N", 0.1667, 0.8333, 0.5384], ["N", 0.0, 0.0, 0.5384], ["N", 0.1667, 0.3333, 0.5384], ["N", 0.3333, 0.6667, 0.5384], ["N", 0.3333, 0.1667, 0.5384], ["N", 0.5, 0.5, 0.5384], ["N", 0.6667, 0.8333, 0.5384], ["N", 0.5, 0.0, 0.5384], ["N", 0.6667, 0.3333, 0.5384], ["N", 0.8333, 0.6667, 0.5384], ["N", 0.8333, 0.1667, 0.5384], ["Ga", 0.0, 0.5, 0.4959], ["Ga", 0.1667, 0.8333, 0.4959], ["Ga", 0.0, 0.0, 0.4959], ["Ga", 0.1667, 0.3333, 0.4959], ["Ga", 0.3333, 0.6667, 0.4959], ["Ga", 0.3333, 0.1667, 0.4959], ["Ga", 0.5, 0.5, 0.4959], ["Ga", 0.6667, 0.8333, 0.4959], ["Ga", 0.5, 0.0, 0.4959], ["Ga", 0.6667, 0.3333, 0.4959], ["Ga", 0.8333, 0.6667, 0.4959], ["Ga", 0.8333, 0.1667, 0.4959], ["N", 0.1667, 0.6667, 0.482], ["N", 0.3333, 1.0, 0.482], ["N", 0.1667, 0.1667, 0.482], ["N", 0.3333, 0.5, 0.482], ["N", 0.5, 0.8333, 0.482], ["N", 0.5, 0.3333, 0.482], ["N", 0.6667, 0.6667, 0.482], ["N", 0.8333, 1.0, 0.482], ["N", 0.6667, 0.1667, 0.482], ["N", 0.8333, 0.5, 0.482], ["N", 0.0, 0.8333, 0.482], ["N", 1.0, 0.3333, 0.482], ["Ga", 0.1667, 0.6667, 0.4396], ["Ga", 0.3333, 1.0, 0.4396], ["Ga", 0.1667, 0.1667, 0.4396], ["Ga", 0.3333, 0.5, 0.4396], ["Ga", 0.5, 0.8333, 0.4396], ["Ga", 0.5, 0.3333, 0.4396], ["Ga", 0.6667, 0.6667, 0.4396], ["Ga", 0.8333, 1.0, 0.4396], ["Ga", 0.6667, 0.1667, 0.4396], ["Ga", 0.8333, 0.5, 0.4396], ["Ga", 0.0, 0.8333, 0.4396], ["Ga", 1.0, 0.3333, 0.4396], ["N", 0.0, 0.5, 0.4257], ["N", 0.1667, 0.8333, 0.4257], ["N", 0.0, 0.0, 0.4257], ["N", 0.1667, 0.3333, 0.4257], ["N", 0.3333, 0.6667, 0.4257], ["N", 0.3333, 0.1667, 0.4257], ["N", 0.5, 0.5, 0.4257], ["N", 0.6667, 0.8333, 0.4257], ["N", 0.5, 0.0, 0.4257], ["N", 0.6667, 0.3333, 0.4257], ["N", 0.8333, 0.6667, 0.4257], ["N", 0.8333, 0.1667, 0.4257], ["Ga", 0.0, 0.5, 0.3833], ["Ga", 0.1667, 0.8333, 0.3833], ["Ga", 0.0, 0.0, 0.3833], ["Ga", 0.1667, 0.3333, 0.3833], ["Ga", 0.3333, 0.6667, 0.3833], ["Ga", 0.3333, 0.1667, 0.3833], ["Ga", 0.5, 0.5, 0.3833], ["Ga", 0.6667, 0.8333, 0.3833], ["Ga", 0.5, 0.0, 0.3833], ["Ga", 0.6667, 0.3333, 0.3833], ["Ga", 0.8333, 0.6667, 0.3833], ["Ga", 0.8333, 0.1667, 0.3833], ["N", 0.1667, 0.6667, 0.3694], ["N", 0.3333, 1.0, 0.3694], ["N", 0.1667, 0.1667, 0.3694], ["N", 0.3333, 0.5, 0.3694], ["N", 0.5, 0.8333, 0.3694], ["N", 0.5, 0.3333, 0.3694], ["N", 0.6667, 0.6667, 0.3694], ["N", 0.8333, 1.0, 0.3694], ["N", 0.6667, 0.1667, 0.3694], ["N", 0.8333, 0.5, 0.3694], ["N", 0.0, 0.8333, 0.3694], ["N", 1.0, 0.3333, 0.3694], ["H", 0.3333, 1.0, 0.3472], ["H", 0.1667, 0.1667, 0.3472], ["H", 0.3333, 0.5, 0.3472], ["H", 0.5, 0.8333, 0.3472], ["H", 0.6667, 0.6667, 0.3472], ["H", 0.6667, 0.1667, 0.3472], ["H", 0.8333, 0.5, 0.3472], ["H", 0.0, 0.8333, 0.3472], ["H", 1.0, 0.3333, 0.3472], ["Ga", 0.0058, 0.503, 0.0028], ["Ga", 0.1676, 0.828, 0.0021], ["Ga", 0.001, 0.9976, 0.9982], ["Ga", 0.1727, 0.3322, 0.999], ["Ga", 0.3336, 0.6594, 0.9985], ["Ga", 0.3379, 0.1608, 0.0018], ["Ga", 0.5065, 0.494, 0.0003], ["Ga", 0.6722, 0.8312, 0.0001], ["Ga", 0.5024, 0.9931, 0.9999], ["Ga", 0.6729, 0.3314, 0.9995], ["Ga", 0.8347, 0.665, 0.002], ["Ga", 0.8416, 0.1682, 0.9972], ["N", 0.1749, 0.6662, 0.0152], ["N", 0.3369, 0.9941, 0.0146], ["N", 0.1688, 0.1631, 0.013], ["N", 0.3387, 0.497, 0.0132], ["N", 0.5016, 0.8263, 0.013], ["N", 0.5047, 0.3265, 0.015], ["N", 0.6679, 0.6642, 0.0144], ["N", 0.8361, 0.001, 0.0132], ["N", 0.671, 0.1615, 0.0122], ["N", 0.8364, 0.4997, 0.0153], ["N", 0.0021, 0.8337, 0.0141], ["N", 0.0059, 0.333, 0.0135], ["Ga", 0.1684, 0.6668, 0.057], ["Ga", 0.3342, 0.9994, 0.0567], ["Ga", 0.1664, 0.1661, 0.0558], ["Ga", 0.3339, 0.4997, 0.0558], ["Ga", 0.4999, 0.8319, 0.0558], ["Ga", 0.501, 0.3326, 0.0567], ["Ga", 0.6664, 0.6664, 0.0566], ["Ga", 0.8339, 0.0008, 0.0557], ["Ga", 0.6677, 0.1661, 0.0554], ["Ga", 0.8332, 0.4998, 0.0569], ["Ga", 0.0002, 0.8341, 0.0564], ["Ga", 0.0006, 0.3325, 0.056], ["N", 0.0, 0.5, 0.0702], ["N", 0.1667, 0.8333, 0.0702], ["N", 0.0, 0.0, 0.0702], ["N", 0.1667, 0.3333, 0.0702], ["N", 0.3333, 0.6667, 0.0702], ["N", 0.3333, 0.1667, 0.0702], ["N", 0.5, 0.5, 0.0702], ["N", 0.6667, 0.8333, 0.0702], ["N", 0.5, 0.0, 0.0702], ["N", 0.6667, 0.3333, 0.0702], ["N", 0.8333, 0.6667, 0.0702], ["N", 0.8333, 0.1667, 0.0702], ["Ga", 0.0, 0.5, 0.1127], ["Ga", 0.1667, 0.8333, 0.1127], ["Ga", 0.0, 0.0, 0.1127], ["Ga", 0.1667, 0.3333, 0.1127], ["Ga", 0.3333, 0.6667, 0.1127], ["Ga", 0.3333, 0.1667, 0.1127], ["Ga", 0.5, 0.5, 0.1127], ["Ga", 0.6667, 0.8333, 0.1127], ["Ga", 0.5, 0.0, 0.1127], ["Ga", 0.6667, 0.3333, 0.1127], ["Ga", 0.8333, 0.6667, 0.1127], ["Ga", 0.8333, 0.1667, 0.1127], ["N", 0.1667, 0.6667, 0.1266], ["N", 0.3333, 1.0, 0.1266], ["N", 0.1667, 0.1667, 0.1266], ["N", 0.3333, 0.5, 0.1266], ["N", 0.5, 0.8333, 0.1266], ["N", 0.5, 0.3333, 0.1266], ["N", 0.6667, 0.6667, 0.1266], ["N", 0.8333, 1.0, 0.1266], ["N", 0.6667, 0.1667, 0.1266], ["N", 0.8333, 0.5, 0.1266], ["N", 0.0, 0.8333, 0.1266], ["N", 1.0, 0.3333, 0.1266], ["Ga", 0.1667, 0.6667, 0.169], ["Ga", 0.3333, 1.0, 0.169], ["Ga", 0.1667, 0.1667, 0.169], ["Ga", 0.3333, 0.5, 0.169], ["Ga", 0.5, 0.8333, 0.169], ["Ga", 0.5, 0.3333, 0.169], ["Ga", 0.6667, 0.6667, 0.169], ["Ga", 0.8333, 1.0, 0.169], ["Ga", 0.6667, 0.1667, 0.169], ["Ga", 0.8333, 0.5, 0.169], ["Ga", 0.0, 0.8333, 0.169], ["Ga", 1.0, 0.3333, 0.169], ["N", 0.0, 0.5, 0.1829], ["N", 0.1667, 0.8333, 0.1829], ["N", 0.0, 0.0, 0.1829], ["N", 0.1667, 0.3333, 0.1829], ["N", 0.3333, 0.6667, 0.1829], ["N", 0.3333, 0.1667, 0.1829], ["N", 0.5, 0.5, 0.1829], ["N", 0.6667, 0.8333, 0.1829], ["N", 0.5, 0.0, 0.1829], ["N", 0.6667, 0.3333, 0.1829], ["N", 0.8333, 0.6667, 0.1829], ["N", 0.8333, 0.1667, 0.1829], ["Ga", 0.0, 0.5, 0.2253], ["Ga", 0.1667, 0.8333, 0.2253], ["Ga", 0.0, 0.0, 0.2253], ["Ga", 0.1667, 0.3333, 0.2253], ["Ga", 0.3333, 0.6667, 0.2253], ["Ga", 0.3333, 0.1667, 0.2253], ["Ga", 0.5, 0.5, 0.2253], ["Ga", 0.6667, 0.8333, 0.2253], ["Ga", 0.5, 0.0, 0.2253], ["Ga", 0.6667, 0.3333, 0.2253], ["Ga", 0.8333, 0.6667, 0.2253], ["Ga", 0.8333, 0.1667, 0.2253], ["N", 0.1667, 0.6667, 0.2392], ["N", 0.3333, 1.0, 0.2392], ["N", 0.1667, 0.1667, 0.2392], ["N", 0.3333, 0.5, 0.2392], ["N", 0.5, 0.8333, 0.2392], ["N", 0.5, 0.3333, 0.2392], ["N", 0.6667, 0.6667, 0.2392], ["N", 0.8333, 1.0, 0.2392], ["N", 0.6667, 0.1667, 0.2392], ["N", 0.8333, 0.5, 0.2392], ["N", 0.0, 0.8333, 0.2392], ["N", 1.0, 0.3333, 0.2392], ["H", 0.3333, 1.0, 0.2614], ["H", 0.1667, 0.1667, 0.2614], ["H", 0.3333, 0.5, 0.2614], ["H", 0.5, 0.8333, 0.2614], ["H", 0.6667, 0.6667, 0.2614], ["H", 0.6667, 0.1667, 0.2614], ["H", 0.8333, 0.5, 0.2614], ["H", 0.0, 0.8333, 0.2614], ["H", 1.0, 0.3333, 0.2614], ["O", 0.6174, 0.9194, 0.7474], ["Ga", 0.4389, 0.7078, 0.8766], ["Ga", 0.3282, 0.9106, 0.6689], ["O", 0.1822, 0.3816, 0.7607], ["O", 0.1276, 0.1275, 0.8001], ["O", 0.6434, 0.5402, 0.8025], ["O", 0.4627, 0.9889, 0.8102], ["O", 0.3019, 0.9663, 0.9075], ["O", 0.3288, 0.6387, 0.6481], ["O", 0.5277, 0.6178, 0.8582], ["O", 0.3829, 0.6292, 0.7462], ["O", 0.1623, 0.8201, 0.9619], ["O", 0.1904, 0.7736, 0.8568], ["O", 0.5037, 0.7141, 0.7974], ["O", 0.2201, 0.6541, 0.8013], ["O", 0.687, 0.6809, 0.7513], ["Ga", 0.8773, 0.0926, 0.8718], ["O", 0.9704, 0.9956, 0.9586], ["O", 0.196, 0.3315, 0.9586], ["Ga", 0.1605, 0.4976, 0.6645], ["Ga", 0.6104, 0.9867, 0.8294], ["O", 0.3677, 0.0282, 0.7016], ["O", 0.5433, 0.3441, 0.9145], ["Ga", 0.8816, 0.5706, 0.8432], ["O", 0.8706, 0.9912, 0.8401], ["Ga", 0.8485, 0.2873, 0.8286], ["Ga", 0.8579, 0.2163, 0.701], ["O", 0.9677, 0.268, 0.8028], ["O", 0.0268, 0.5345, 0.9635], ["O", 0.7784, 0.9146, 0.6988], ["O", 0.0014, 0.0207, 0.6492], ["Ga", 0.5929, 0.4901, 0.7362], ["O", 0.6606, 0.1051, 0.7018], ["Ga", 0.0791, 0.9533, 0.7777], ["O", 0.8485, 0.2156, 0.745], ["O", 0.0571, 0.2581, 0.8664], ["Ga", 0.6188, 0.9249, 0.7081], ["Ga", 0.2874, 0.6943, 0.7186], ["O", 0.7135, 0.2806, 0.8054], ["O", 0.8834, 0.668, 0.6475], ["Ga", 0.2097, 0.9182, 0.7262], ["O", 0.1932, 0.7599, 0.6913], ["O", 0.8782, 0.0176, 0.9076], ["O", 0.9493, 0.4436, 0.8534], ["Ga", 0.5359, 0.1588, 0.7174], ["O", 0.8858, 0.2078, 0.9571], ["Ga", 0.8185, 0.6603, 0.7784], ["O", 0.0636, 0.9259, 0.7036], ["Ga", 0.2946, 0.288, 0.7861], ["O", 0.5059, 0.5382, 0.7008], ["O", 0.6579, 0.8159, 0.6478], ["O", 0.3768, 0.3135, 0.8648], ["Ga", 0.3047, 0.8213, 0.8252], ["O", 0.3427, 0.6492, 0.9568], ["O", 0.4826, 0.9784, 0.6482], ["O", 0.2493, 0.0522, 0.7553], ["O", 0.5706, 0.3354, 0.7086], ["Ga", 0.8429, 0.4897, 0.6673], ["O", 0.1176, 0.0159, 0.8609], ["Ga", 0.0808, 0.4357, 0.8776], ["O", 0.0237, 0.5201, 0.7553], ["O", 0.4708, 0.9509, 0.9596], ["Ga", 0.5718, 0.7469, 0.7605], ["O", 0.9998, 0.7687, 0.7577], ["Ga", 0.8962, 0.3772, 0.942], ["Ga", 0.5056, 0.8122, 0.9431], ["O", 0.3854, 0.4693, 0.9129], ["O", 0.8345, 0.6716, 0.9615], ["O", 0.3197, 0.2034, 0.6488], ["Ga", 0.303, 0.5642, 0.784], ["Hf", 0.1347, 0.87, 0.8835], ["O", 0.2025, 0.8908, 0.7997], ["Ga", 0.5179, 0.5832, 0.8189], ["O", 0.8968, 0.6212, 0.6986], ["O", 0.4601, 0.7762, 0.6953], ["O", 0.6833, 0.448, 0.8516], ["O", 0.1492, 0.3374, 0.6476], ["Ga", 0.6085, 0.361, 0.8129], ["O", 0.6935, 0.6299, 0.9123], ["Ga", 0.9944, 0.6731, 0.9433], ["Hf", 0.5507, 0.4689, 0.8808], ["Ga", 0.0259, 0.7777, 0.676], ["O", 0.0494, 0.3815, 0.9174], ["O", 0.7324, 0.0255, 0.7979], ["O", 0.5375, 0.1223, 0.7565], ["Ga", 0.0023, 0.3472, 0.7656], ["O", 0.3416, 0.137, 0.9617], ["Hf", 0.3677, 0.3065, 0.9356], ["Ga", 0.6949, 0.4853, 0.9382], ["O", 0.7467, 0.1336, 0.8546], ["Ga", 0.0186, 0.1623, 0.9364], ["O", 0.72, 0.3511, 0.9609], ["O", 0.5231, 0.4549, 0.9626], ["Ga", 0.2477, 0.5002, 0.9288], ["O", 0.1758, 0.1827, 0.9137], ["O", 0.8747, 0.3872, 0.6984], ["O", 0.5003, 0.5187, 0.6466], ["Ga", 0.9507, 0.9959, 0.7195], ["O", 0.9934, 0.808, 0.9175], ["O", 0.959, 0.0177, 0.7579], ["Ga", 0.9289, 0.0725, 0.7985], ["O", 0.8717, 0.5105, 0.9199], ["O", 0.426, 0.2353, 0.8007], ["O", 0.0066, 0.5, 0.6482], ["Ga", 0.6851, 0.096, 0.7663], ["Ga", 0.892, 0.5111, 0.7292], ["O", 0.9067, 0.8528, 0.8007], ["O", 0.2094, 0.5102, 0.703], ["Ga", 0.8202, 0.9784, 0.6605], ["Ga", 0.3208, 0.9722, 0.9455], ["O", 0.9248, 0.7367, 0.8612], ["Hf", 0.4716, 0.362, 0.674], ["O", 0.8237, 0.1422, 0.6519], ["O", 0.6634, 0.3735, 0.6507], ["O", 0.2521, 0.5862, 0.8895], ["Ga", 0.103, 0.699, 0.7785], ["O", 0.6689, 0.8255, 0.9596], ["O", 0.2837, 0.2924, 0.6966], ["O", 0.7484, 0.4895, 0.7527], ["O", 0.1692, 0.8801, 0.6474], ["O", 0.4655, 0.8319, 0.8476], ["Ga", 0.9532, 0.8841, 0.8388], ["Ga", 0.3063, 0.431, 0.7252], ["Ga", 0.1945, 0.204, 0.8728], ["Hf", 0.8178, 0.8235, 0.9294], ["O", 0.2516, 0.7946, 0.7464], ["O", 0.5504, 0.8083, 0.9064], ["O", 0.4128, 0.3905, 0.7524], ["O", 0.3347, 0.4466, 0.8089], ["Ga", 0.498, 0.6646, 0.6688], ["Ga", 0.1425, 0.1902, 0.6694], ["O", 0.9262, 0.6087, 0.8047], ["Ga", 0.3809, 0.0586, 0.784], ["O", 0.9977, 0.165, 0.6987]]}, "structure_after_r2scan": {"lattice_angstrom": [[9.567, 5.524, 0.0], [-9.567, 5.524, 0.0], [0.0, 0.0, 46.102]], "sites_fractional": [["Ga", 0.9975, 0.5026, 0.6077], ["Ga", 0.1634, 0.841, 0.6083], ["Ga", 0.999, 0.0041, 0.6084], ["Ga", 0.1625, 0.336, 0.6073], ["Ga", 0.3312, 0.668, 0.6081], ["Ga", 0.3284, 0.1705, 0.6096], ["Ga", 0.4974, 0.5036, 0.6069], ["Ga", 0.6598, 0.8296, 0.6072], ["Ga", 0.4955, 0.0008, 0.6096], ["Ga", 0.6625, 0.3385, 0.6106], ["Ga", 0.8362, 0.6706, 0.6088], ["Ga", 0.8284, 0.1687, 0.611], ["N", 0.1652, 0.6721, 0.5954], ["N", 0.3315, 0.0062, 0.5948], ["N", 0.1631, 0.1695, 0.5945], ["N", 0.3295, 0.5012, 0.5936], ["N", 0.4962, 0.8338, 0.5943], ["N", 0.4968, 0.3352, 0.5951], ["N", 0.668, 0.6674, 0.5943], ["N", 0.8287, 0.0006, 0.5955], ["N", 0.6631, 0.1708, 0.5964], ["N", 0.8305, 0.5007, 0.5948], ["N", 0.9976, 0.8388, 0.5941], ["N", 0.9942, 0.3338, 0.5947], ["Ga", 0.1667, 0.6677, 0.5526], ["Ga", 0.3335, 0.0013, 0.5527], ["Ga", 0.1666, 0.1669, 0.5523], ["Ga", 0.3327, 0.5, 0.5518], ["Ga", 0.4994, 0.8336, 0.5522], ["Ga", 0.4998, 0.333, 0.5527], ["Ga", 0.6675, 0.6669, 0.5522], ["Ga", 0.833, 0.0006, 0.5528], ["Ga", 0.6664, 0.1676, 0.5535], ["Ga", 0.8324, 0.4995, 0.5526], ["Ga", 0.9996, 0.8341, 0.5522], ["Ga", 0.9985, 0.3328, 0.5525], ["N", 0.0, 0.5, 0.5384], ["N", 0.1667, 0.8333, 0.5384], ["N", 0.0, 0.0, 0.5384], ["N", 0.1667, 0.3333, 0.5384], ["N", 0.3333, 0.6667, 0.5384], ["N", 0.3333, 0.1667, 0.5384], ["N", 0.5, 0.5, 0.5384], ["N", 0.6667, 0.8333, 0.5384], ["N", 0.5, 0.0, 0.5384], ["N", 0.6667, 0.3333, 0.5384], ["N", 0.8333, 0.6667, 0.5384], ["N", 0.8333, 0.1667, 0.5384], ["Ga", 0.0, 0.5, 0.4959], ["Ga", 0.1667, 0.8333, 0.4959], ["Ga", 0.0, 0.0, 0.4959], ["Ga", 0.1667, 0.3333, 0.4959], ["Ga", 0.3333, 0.6667, 0.4959], ["Ga", 0.3333, 0.1667, 0.4959], ["Ga", 0.5, 0.5, 0.4959], ["Ga", 0.6667, 0.8333, 0.4959], ["Ga", 0.5, 0.0, 0.4959], ["Ga", 0.6667, 0.3333, 0.4959], ["Ga", 0.8333, 0.6667, 0.4959], ["Ga", 0.8333, 0.1667, 0.4959], ["N", 0.1667, 0.6667, 0.482], ["N", 0.3333, 1.0, 0.482], ["N", 0.1667, 0.1667, 0.482], ["N", 0.3333, 0.5, 0.482], ["N", 0.5, 0.8333, 0.482], ["N", 0.5, 0.3333, 0.482], ["N", 0.6667, 0.6667, 0.482], ["N", 0.8333, 1.0, 0.482], ["N", 0.6667, 0.1667, 0.482], ["N", 0.8333, 0.5, 0.482], ["N", 0.0, 0.8333, 0.482], ["N", 1.0, 0.3333, 0.482], ["Ga", 0.1667, 0.6667, 0.4396], ["Ga", 0.3333, 1.0, 0.4396], ["Ga", 0.1667, 0.1667, 0.4396], ["Ga", 0.3333, 0.5, 0.4396], ["Ga", 0.5, 0.8333, 0.4396], ["Ga", 0.5, 0.3333, 0.4396], ["Ga", 0.6667, 0.6667, 0.4396], ["Ga", 0.8333, 1.0, 0.4396], ["Ga", 0.6667, 0.1667, 0.4396], ["Ga", 0.8333, 0.5, 0.4396], ["Ga", 0.0, 0.8333, 0.4396], ["Ga", 1.0, 0.3333, 0.4396], ["N", 0.0, 0.5, 0.4257], ["N", 0.1667, 0.8333, 0.4257], ["N", 0.0, 0.0, 0.4257], ["N", 0.1667, 0.3333, 0.4257], ["N", 0.3333, 0.6667, 0.4257], ["N", 0.3333, 0.1667, 0.4257], ["N", 0.5, 0.5, 0.4257], ["N", 0.6667, 0.8333, 0.4257], ["N", 0.5, 0.0, 0.4257], ["N", 0.6667, 0.3333, 0.4257], ["N", 0.8333, 0.6667, 0.4257], ["N", 0.8333, 0.1667, 0.4257], ["Ga", 0.0, 0.5, 0.3833], ["Ga", 0.1667, 0.8333, 0.3833], ["Ga", 0.0, 0.0, 0.3833], ["Ga", 0.1667, 0.3333, 0.3833], ["Ga", 0.3333, 0.6667, 0.3833], ["Ga", 0.3333, 0.1667, 0.3833], ["Ga", 0.5, 0.5, 0.3833], ["Ga", 0.6667, 0.8333, 0.3833], ["Ga", 0.5, 0.0, 0.3833], ["Ga", 0.6667, 0.3333, 0.3833], ["Ga", 0.8333, 0.6667, 0.3833], ["Ga", 0.8333, 0.1667, 0.3833], ["N", 0.1667, 0.6667, 0.3694], ["N", 0.3333, 1.0, 0.3694], ["N", 0.1667, 0.1667, 0.3694], ["N", 0.3333, 0.5, 0.3694], ["N", 0.5, 0.8333, 0.3694], ["N", 0.5, 0.3333, 0.3694], ["N", 0.6667, 0.6667, 0.3694], ["N", 0.8333, 1.0, 0.3694], ["N", 0.6667, 0.1667, 0.3694], ["N", 0.8333, 0.5, 0.3694], ["N", 0.0, 0.8333, 0.3694], ["N", 1.0, 0.3333, 0.3694], ["H", 0.3333, 1.0, 0.3472], ["H", 0.1667, 0.1667, 0.3472], ["H", 0.3333, 0.5, 0.3472], ["H", 0.5, 0.8333, 0.3472], ["H", 0.6667, 0.6667, 0.3472], ["H", 0.6667, 0.1667, 0.3472], ["H", 0.8333, 0.5, 0.3472], ["H", 0.0, 0.8333, 0.3472], ["H", 1.0, 0.3333, 0.3472], ["Ga", 0.0052, 0.5037, 0.0026], ["Ga", 0.1671, 0.8286, 0.0018], ["Ga", 1.0, 0.9981, 0.9981], ["Ga", 0.1721, 0.3331, 0.999], ["Ga", 0.3329, 0.6599, 0.9985], ["Ga", 0.337, 0.1616, 0.0015], ["Ga", 0.5055, 0.4945, 0.0003], ["Ga", 0.671, 0.8316, 1.0], ["Ga", 0.5015, 0.9938, 0.9998], ["Ga", 0.6722, 0.332, 0.9993], ["Ga", 0.8338, 0.6654, 0.0019], ["Ga", 0.8409, 0.1688, 0.9972], ["N", 0.1744, 0.6671, 0.0151], ["N", 0.3362, 0.9949, 0.0144], ["N", 0.1681, 0.1637, 0.0129], ["N", 0.3382, 0.4977, 0.0132], ["N", 0.501, 0.8271, 0.013], ["N", 0.5042, 0.327, 0.0148], ["N", 0.6674, 0.6648, 0.0144], ["N", 0.8354, 0.0013, 0.0131], ["N", 0.6704, 0.1621, 0.0121], ["N", 0.8356, 0.5001, 0.0152], ["N", 0.0017, 0.8342, 0.014], ["N", 0.0054, 0.3338, 0.0135], ["Ga", 0.1684, 0.6669, 0.0569], ["Ga", 0.3341, 0.9995, 0.0566], ["Ga", 0.1663, 0.1662, 0.0557], ["Ga", 0.3338, 0.4998, 0.0558], ["Ga", 0.4998, 0.832, 0.0558], ["Ga", 0.501, 0.3326, 0.0565], ["Ga", 0.6664, 0.6665, 0.0565], ["Ga", 0.8337, 0.0008, 0.0556], ["Ga", 0.6676, 0.1662, 0.0554], ["Ga", 0.833, 0.4999, 0.0568], ["Ga", 0.0001, 0.8342, 0.0563], ["Ga", 0.0006, 0.3327, 0.0559], ["N", 0.0, 0.5, 0.0702], ["N", 0.1667, 0.8333, 0.0702], ["N", 0.0, 0.0, 0.0702], ["N", 0.1667, 0.3333, 0.0702], ["N", 0.3333, 0.6667, 0.0702], ["N", 0.3333, 0.1667, 0.0702], ["N", 0.5, 0.5, 0.0702], ["N", 0.6667, 0.8333, 0.0702], ["N", 0.5, 0.0, 0.0702], ["N", 0.6667, 0.3333, 0.0702], ["N", 0.8333, 0.6667, 0.0702], ["N", 0.8333, 0.1667, 0.0702], ["Ga", 0.0, 0.5, 0.1127], ["Ga", 0.1667, 0.8333, 0.1127], ["Ga", 0.0, 0.0, 0.1127], ["Ga", 0.1667, 0.3333, 0.1127], ["Ga", 0.3333, 0.6667, 0.1127], ["Ga", 0.3333, 0.1667, 0.1127], ["Ga", 0.5, 0.5, 0.1127], ["Ga", 0.6667, 0.8333, 0.1127], ["Ga", 0.5, 0.0, 0.1127], ["Ga", 0.6667, 0.3333, 0.1127], ["Ga", 0.8333, 0.6667, 0.1127], ["Ga", 0.8333, 0.1667, 0.1127], ["N", 0.1667, 0.6667, 0.1266], ["N", 0.3333, 1.0, 0.1266], ["N", 0.1667, 0.1667, 0.1266], ["N", 0.3333, 0.5, 0.1266], ["N", 0.5, 0.8333, 0.1266], ["N", 0.5, 0.3333, 0.1266], ["N", 0.6667, 0.6667, 0.1266], ["N", 0.8333, 1.0, 0.1266], ["N", 0.6667, 0.1667, 0.1266], ["N", 0.8333, 0.5, 0.1266], ["N", 0.0, 0.8333, 0.1266], ["N", 1.0, 0.3333, 0.1266], ["Ga", 0.1667, 0.6667, 0.169], ["Ga", 0.3333, 1.0, 0.169], ["Ga", 0.1667, 0.1667, 0.169], ["Ga", 0.3333, 0.5, 0.169], ["Ga", 0.5, 0.8333, 0.169], ["Ga", 0.5, 0.3333, 0.169], ["Ga", 0.6667, 0.6667, 0.169], ["Ga", 0.8333, 1.0, 0.169], ["Ga", 0.6667, 0.1667, 0.169], ["Ga", 0.8333, 0.5, 0.169], ["Ga", 0.0, 0.8333, 0.169], ["Ga", 1.0, 0.3333, 0.169], ["N", 0.0, 0.5, 0.1829], ["N", 0.1667, 0.8333, 0.1829], ["N", 0.0, 0.0, 0.1829], ["N", 0.1667, 0.3333, 0.1829], ["N", 0.3333, 0.6667, 0.1829], ["N", 0.3333, 0.1667, 0.1829], ["N", 0.5, 0.5, 0.1829], ["N", 0.6667, 0.8333, 0.1829], ["N", 0.5, 0.0, 0.1829], ["N", 0.6667, 0.3333, 0.1829], ["N", 0.8333, 0.6667, 0.1829], ["N", 0.8333, 0.1667, 0.1829], ["Ga", 0.0, 0.5, 0.2253], ["Ga", 0.1667, 0.8333, 0.2253], ["Ga", 0.0, 0.0, 0.2253], ["Ga", 0.1667, 0.3333, 0.2253], ["Ga", 0.3333, 0.6667, 0.2253], ["Ga", 0.3333, 0.1667, 0.2253], ["Ga", 0.5, 0.5, 0.2253], ["Ga", 0.6667, 0.8333, 0.2253], ["Ga", 0.5, 0.0, 0.2253], ["Ga", 0.6667, 0.3333, 0.2253], ["Ga", 0.8333, 0.6667, 0.2253], ["Ga", 0.8333, 0.1667, 0.2253], ["N", 0.1667, 0.6667, 0.2392], ["N", 0.3333, 1.0, 0.2392], ["N", 0.1667, 0.1667, 0.2392], ["N", 0.3333, 0.5, 0.2392], ["N", 0.5, 0.8333, 0.2392], ["N", 0.5, 0.3333, 0.2392], ["N", 0.6667, 0.6667, 0.2392], ["N", 0.8333, 1.0, 0.2392], ["N", 0.6667, 0.1667, 0.2392], ["N", 0.8333, 0.5, 0.2392], ["N", 0.0, 0.8333, 0.2392], ["N", 1.0, 0.3333, 0.2392], ["H", 0.3333, 1.0, 0.2614], ["H", 0.1667, 0.1667, 0.2614], ["H", 0.3333, 0.5, 0.2614], ["H", 0.5, 0.8333, 0.2614], ["H", 0.6667, 0.6667, 0.2614], ["H", 0.6667, 0.1667, 0.2614], ["H", 0.8333, 0.5, 0.2614], ["H", 0.0, 0.8333, 0.2614], ["H", 1.0, 0.3333, 0.2614], ["O", 0.6091, 0.9258, 0.7477], ["Ga", 0.4324, 0.7122, 0.8765], ["Ga", 0.3229, 0.9195, 0.6691], ["O", 0.1748, 0.3867, 0.7606], ["O", 0.1203, 0.1319, 0.7993], ["O", 0.6359, 0.5432, 0.8024], ["O", 0.4556, 0.9934, 0.81], ["O", 0.2987, 0.9701, 0.9071], ["O", 0.3241, 0.6396, 0.6482], ["O", 0.5206, 0.6216, 0.8582], ["O", 0.3776, 0.6342, 0.7463], ["O", 0.1612, 0.8221, 0.9615], ["O", 0.1854, 0.7753, 0.8571], ["O", 0.4979, 0.7192, 0.7975], ["O", 0.2143, 0.6588, 0.8014], ["O", 0.6797, 0.6856, 0.7514], ["Ga", 0.8736, 0.0967, 0.8714], ["O", 0.9687, 0.9968, 0.9585], ["O", 0.1936, 0.3327, 0.9585], ["Ga", 0.1556, 0.4994, 0.6646], ["Ga", 0.6027, 0.9926, 0.8297], ["O", 0.3624, 0.0374, 0.7015], ["O", 0.5398, 0.3468, 0.914], ["Ga", 0.8763, 0.576, 0.8432], ["O", 0.8745, 0.0012, 0.8394], ["Ga", 0.8416, 0.2928, 0.829], ["Ga", 0.8514, 0.2238, 0.7037], ["O", 0.9622, 0.2758, 0.8032], ["O", 0.0227, 0.536, 0.9635], ["O", 0.7702, 0.9198, 0.6991], ["O", 0.9949, 0.0244, 0.6495], ["Ga", 0.5861, 0.4956, 0.7365], ["O", 0.6547, 0.112, 0.7021], ["Ga", 0.0687, 0.9565, 0.777], ["O", 0.841, 0.2217, 0.7463], ["O", 0.0526, 0.2631, 0.8665], ["Ga", 0.6111, 0.9308, 0.7084], ["Ga", 0.2822, 0.6999, 0.7189], ["O", 0.7048, 0.2823, 0.8058], ["O", 0.8788, 0.6719, 0.6473], ["Ga", 0.203, 0.9208, 0.7257], ["O", 0.1876, 0.7709, 0.6924], ["O", 0.8743, 0.0192, 0.907], ["O", 0.9434, 0.4484, 0.8538], ["Ga", 0.53, 0.1661, 0.7178], ["O", 0.8838, 0.2091, 0.9571], ["Ga", 0.8118, 0.6639, 0.7787], ["O", 0.0562, 0.9326, 0.7034], ["Ga", 0.2876, 0.2931, 0.7859], ["O", 0.4966, 0.5414, 0.7009], ["O", 0.6539, 0.8174, 0.6479], ["O", 0.3722, 0.3183, 0.8648], ["Ga", 0.2981, 0.8254, 0.8251], ["O", 0.3402, 0.6506, 0.9569], ["O", 0.4756, 0.9783, 0.6482], ["O", 0.2395, 0.0534, 0.7551], ["O", 0.5658, 0.3428, 0.7088], ["Ga", 0.8388, 0.4949, 0.6675], ["O", 0.1175, 0.0215, 0.8604], ["Ga", 0.075, 0.4401, 0.8778], ["O", 0.0192, 0.5278, 0.7551], ["O", 0.4691, 0.9528, 0.9594], ["Ga", 0.5662, 0.7535, 0.7607], ["O", 0.9928, 0.7714, 0.7573], ["Ga", 0.8929, 0.3789, 0.942], ["Ga", 0.5029, 0.8131, 0.943], ["O", 0.3823, 0.4722, 0.9131], ["O", 0.8323, 0.6732, 0.9614], ["O", 0.3172, 0.2064, 0.6489], ["Ga", 0.2974, 0.5695, 0.7839], ["Hf", 0.131, 0.8749, 0.8833], ["O", 0.1943, 0.8943, 0.8001], ["Ga", 0.5116, 0.5874, 0.8188], ["O", 0.8915, 0.6286, 0.6985], ["O", 0.4538, 0.7814, 0.6953], ["O", 0.6782, 0.4533, 0.8516], ["O", 0.1448, 0.3399, 0.6476], ["Ga", 0.6008, 0.3644, 0.8128], ["O", 0.6901, 0.6327, 0.9123], ["Ga", 0.992, 0.6755, 0.9431], ["Hf", 0.5459, 0.4741, 0.8807], ["Ga", 0.0187, 0.7846, 0.6758], ["O", 0.0451, 0.3847, 0.9175], ["O", 0.7258, 0.0307, 0.7984], ["O", 0.529, 0.1277, 0.7568], ["Ga", 0.9965, 0.3561, 0.7662], ["O", 0.3395, 0.1388, 0.9614], ["Hf", 0.365, 0.308, 0.9353], ["Ga", 0.6918, 0.4869, 0.9377], ["O", 0.7421, 0.137, 0.8548], ["Ga", 0.0149, 0.1629, 0.9364], ["O", 0.7167, 0.3521, 0.9605], ["O", 0.5195, 0.4562, 0.9623], ["Ga", 0.2438, 0.5019, 0.9289], ["O", 0.1715, 0.1853, 0.9134], ["O", 0.8679, 0.3936, 0.6992], ["O", 0.4963, 0.5217, 0.6467], ["Ga", 0.9427, 0.0005, 0.7195], ["O", 0.9907, 0.8105, 0.9173], ["O", 0.9473, 0.0196, 0.758], ["Ga", 0.9239, 0.0817, 0.7986], ["O", 0.8693, 0.5133, 0.9198], ["O", 0.4181, 0.2394, 0.8006], ["O", 0.0022, 0.5029, 0.6485], ["Ga", 0.6754, 0.1011, 0.7672], ["Ga", 0.8873, 0.5214, 0.7294], ["O", 0.899, 0.8518, 0.8004], ["O", 0.2025, 0.5158, 0.7032], ["Ga", 0.8129, 0.9833, 0.6608], ["Ga", 0.3196, 0.9742, 0.9451], ["O", 0.9208, 0.743, 0.8609], ["Hf", 0.466, 0.365, 0.6739], ["O", 0.8153, 0.1432, 0.6506], ["O", 0.6596, 0.3777, 0.6507], ["O", 0.2476, 0.588, 0.8897], ["Ga", 0.0978, 0.705, 0.7786], ["O", 0.6663, 0.8266, 0.9594], ["O", 0.2762, 0.2969, 0.6965], ["O", 0.7421, 0.4952, 0.7529], ["O", 0.1638, 0.884, 0.6472], ["O", 0.4594, 0.8371, 0.8477], ["Ga", 0.9534, 0.8903, 0.8379], ["Ga", 0.3003, 0.4364, 0.7252], ["Ga", 0.1898, 0.2085, 0.8725], ["Hf", 0.8153, 0.8259, 0.9291], ["O", 0.2483, 0.8011, 0.7468], ["O", 0.5451, 0.812, 0.9061], ["O", 0.4053, 0.3936, 0.7522], ["O", 0.3285, 0.4514, 0.8087], ["Ga", 0.4937, 0.6686, 0.6691], ["Ga", 0.135, 0.1927, 0.6698], ["O", 0.9201, 0.6108, 0.8046], ["Ga", 0.3711, 0.0621, 0.7841], ["O", 0.9882, 0.1702, 0.699]]}, "definitions": "The barrier for holes is the channel's valence edge less the insulator's, and that for electrons is the insulator's conduction edge less the channel's. By our own rule, the glass's valence edge passes over one filled level for every 20 anions, which in oxides usually puts it 0.2 to 0.7 eV under the highest, and with nitrogen can put it further. Its conduction edge passes over up to as many empty levels that are spread over fewer than ten atoms.", "run_times": ["r²SCAN and HSE06 on the channel's crystal (4 atoms): 11 s on 16 vCPUs (Intel Xeon).", "melt, quench and vibrations of the glass with PET-MAD, 6 runs (120 atoms): 2,593 to 2,874 s each on 4 vCPUs (AMD EPYC).", "r²SCAN relaxation of the glass in the DFT code, 6 runs (120 atoms): 208 to 909 s each on 16 vCPUs (AMD EPYC, Intel Xeon).", "levels of the glass in the DFT code, once with HSE06 and twice with dielectric-dependent PBE0, 6 runs (120 atoms): 415 to 1,217 s each on 16 vCPUs (AMD EPYC, Intel Xeon).", "melt and quench of the insulator on the channel with PET-MAD, 10 runs (302 atoms): 1,265 to 1,930 s each on 16 vCPUs (AMD EPYC).", "r²SCAN relaxation of the stack in the DFT code, 10 runs (392 atoms): 365 to 1,472 s each on 16 vCPUs (AMD EPYC, Intel Xeon)."]}